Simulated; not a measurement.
{"formula": "K2LiPaO4", "space_group": "P2/m", "property": "Bader charges", "method": {"name": "r²SCAN, with Bader's analysis of the density", "program": "our DFT code", "known_error": "In our tests on over 100 crystals, our DFT code's and VASP's mean charges of an element differed by 0.01 e in the median, and by about 0.3 e at most, in perchlorates, where our DFT code's match a calculation with all the electrons."}, "notes": ["Sites are numbered by element in the order of the structure's list, and are given only where an element's atoms differ by 0.05 e or more.", "A Bader charge is not an oxidation state: in a salt it's usually smaller, and in an alloy it also counts how the atoms share the space.", "Our own script averages the atoms' charges, and gives any maximum of the density on a bond between two like atoms of a non-metal or metalloid to those atoms.", "The values leave out spin–orbit coupling.", "The remaining notes are on the crystal's structure and ground state.", "Few compounds of Pa have been made, so a missing competing phase is likelier than usual.", "Where empty 5f levels set the gap, that in r²SCAN can be far narrower than a hybrid functional's, and we haven't tested it against measurement.", "With spin–orbit coupling a gap in r²SCAN is usually too narrow, so it needn't be nearer the real one than the gap without."], "structure": {"cell": {"a": 5.531, "b": 3.605, "c": 6.41, "beta": 105.63}, "sites": [["K", "1a", 0, 0, 0], ["K", "1e", 0.5, 0.5, 0], ["Li", "1f", 0, 0.5, 0.5], ["Pa", "1g", 0.5, 0, 0.5], ["O", "2m", 0.2737, 0, 0.7032], ["O", "2n", 0.2759, 0.5, 0.3234]], "relaxed_in": "r²SCAN", "starting_structure": "a calculated one from the Alexandria database"}, "values": {"mean_charges_e": {"K": 0.82, "Li": 0.91, "Pa": 2.83, "O": -1.35}, "charges_of_unlike_sites_e": {"O1": -1.31, "O2": -1.38}, "mean_basin_volumes_Å3": {"K": 18.1, "Li": 3.7, "Pa": 16.3, "O": 16.7}}, "ground_state": {"method": "r²SCAN", "program": "our DFT code", "energy_above_hull_meV_per_atom": 64, "magnetic_order": "none"}, "run_times": {"this_property": ["Our DFT code, r²SCAN single point with Bader charges (8 atoms, 300 k-points): 39 s on 4 vCPUs (Intel Xeon)."]}}